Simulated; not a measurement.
{"formula": "La2Co2O5", "space_group": "Pnma", "property": "effective masses", "method": {"name": "r²SCAN+U without spin–orbit coupling or phonons, as the bare bands' conductivity masses, averaged over each edge's carriers at 300 K", "program": "The DFT code and BoltzTraP2 26.3.1"}, "notes": ["A carrier's mass is the harmonic mean over directions.", "The distance to the next band is the least at one k-point, among the states within 0.1 eV of the edge.", "The moments are held in their order, which a real crystal may have lost at 300 K. Another order, even of nearly the same energy, can halve or double a heavy mass.", "Values are capped at 50 mₑ. A heavier mass is only rough, and the interpolation's noise can make it far too light.", "These masses can depend strongly on the U, and with the same U two codes differed by a quarter in one of our tests. Real carriers in such a crystal may hop as small polarons, which are left out.", "The remaining notes are on the crystal's structure and ground state.", "In our tests on oxides, the gap in r²SCAN with a U missed measured ones by 0.5 eV on average, and was about as often too wide as too narrow.", "r²SCAN+U can choose the wrong magnetic order, or give one to a crystal that really has none."], "caution": "Some of these results are doubtful; see the notes after them.", "values": {"electron_mass_mₑ": 1.0, "electron_masses_by_direction_mₑ": {"along a": 0.94, "along c": 0.97, "along b": 1.1}, "electron_density_of_states_mass_mₑ": 0.92, "effective_density_of_conduction_states_at_300_K_per_cm3": 2.2e+19, "conduction_bottom_at": "Γ", "distance_to_the_next_conduction_band_of_its_spin_eV": 0.07, "hole_mass_mₑ": 4.9, "hole_masses_by_direction_mₑ": {"along a": 2.7, "along c": 4.4, "along b": "over 50"}, "hole_density_of_states_mass_mₑ": 6.7, "effective_density_of_valence_states_at_300_K_per_cm3": 4.4e+20, "valence_top_at": "Γ", "distance_to_the_next_valence_band_of_its_spin_eV": 0.0}, "structure": {"cell": {"a": 5.523, "b": 15.888, "c": 5.676}, "sites": [["La", "8d", 0.0303, 0.1125, 0.4862], ["Co", "4a", 0, 0, 0], ["Co", "4c", 0.0508, 0.25, 0.9467], ["O", "4c", 0.4071, 0.25, 0.8807], ["O", "8d", 0.0326, 0.6407, 0.9213], ["O", "8d", 0.284, 0.0172, 0.7821]], "relaxed_in": "r²SCAN+U (U = 2.3 eV on Co)", "starting_structure": "a calculated one from the Materials Project"}, "ground_state": {"method": "r²SCAN+U", "program": "dft", "energy_above_hull_meV_per_atom": 24, "magnetic_order": "antiferromagnetic"}, "notes_on_the_results": {"notes": ["Holes, whose edge lies at Γ: 2.67 mₑ along a, 4.39 along c and 180 along b, with a harmonic mean of 4.93. Their density-of-states mass, with all bands and valleys, is 6.71 mₑ. At the edge's own wavevector, the next band of its spin lies 0.01 eV lower. Among the states within 0.1 eV of the edge, that vertical distance falls to zero."], "on_the_method": {"known_error": "We have no test on magnets or on bands as narrow as its holes', whose masses depend strongly on the functional and the U, and whose real carriers often hop as small polarons."}}, "run_times": {"this_property": ["r²SCAN+U single point with band energies, 8 runs (36 atoms, 100 k-points, spin-polarised): from 84 s (bands at 43 k-points) to 4.9 min (bands at 235 k-points) on 16 vCPUs (AMD EPYC), summing to 24 min.", "BoltzTraP2, band interpolation and Boltzmann transport (36 atoms, 22 bands, 565 irreducible k-points): 25 s on 4 vCPUs (AMD EPYC).", "Together these used 6.5 vCPU-hours."]}}